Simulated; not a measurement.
{"property": "formation energy and charge levels of a defect in a 2D semiconductor or insulator", "host": "monolayer h-BN (honeycomb)", "formula": "BN", "defect": "Au on a site of B", "symbol": "Au_B", "series": ["Atoms on a site of B, in monolayer h-BN, with what is put in changing", "Monolayers with Au on the site of a cation, with the host changing"], "method": "Plane-wave PAW DFT in our DFT code, on a free-standing monolayer that repeats only in its plane, with no symmetry and no vibrations. r²SCAN+rVV10 made 100 rough relaxations in a cell of 50 sites at one k-point, from different sites, remade bonds, random moves and net spins, and from the lowest neutral shapes among 120 relaxations in a learned potential. The search had no starts from the learned potential PET-MAD. In 3,051 other cases its starts gave a neutral form over 0.1 eV (4% of a typical gap) below the other first starts' in 1.0%, and such a form of another defect in 2.4%. That test covered only neutral states. r²SCAN+rVV10 relaxed the lowest few at each charge in the main cell of 162 sites at Γ, and HSE06, which has no dispersion here, relaxed the lowest few of those, and each charge's shape at the next. r²SCAN+rVV10 also tried HSE06's lowest. rev-vdW-DF2 relaxed only r²SCAN+rVV10's lowest, or failing that HSE06's. Each of these three functionals has its own lattice, which is held. Forces were brought under 0.025 eV/Å. The charges from −2 to +2 were tried. The screened hybrid is a single point on HSE06's structure. It is r²SCAN with a share of exact exchange that follows the sheet's calculated screening, from 18% at short range to 100% at long range. Spin–orbit coupling is only in the values that name it, which are single points with any moment along the normal. Each listed charge's lowest state in the main cell was tested by our DFT code's search for lower electronic states. A charged cell is corrected to a lone defect by our own form of the dielectric-slab correction (after Komsa and others, Phys. Rev. X 4, 031044), with r²SCAN+rVV10's static polarisabilities and the far atoms' potentials.", "lab_check_and_known_error": "This kind missed its lab check for levels, sites and ionisation energies, and passed it for the type of doping. The levels were measured by tunnelling in Mo and W dichalcogenides on substrates, while these sheets are free, and are themselves uncertain by 0.1 to 0.35 eV. With spin–orbit shifts added, HSE06's one-electron levels missed 21 measured depths by 0.30 eV on average (14% of the gap, against a mark of 10%), mostly by being shallower, and ordered 87% of clearly different pairs rightly. Its charge transition levels missed 12 by 0.29 eV (15%), the screened hybrid's by 0.27 (14%), and both ordered only 55% rightly. HSE06 had the measured type of doping in 24 of 26 cases, and the site, shape or spin in 10 of 14, some of them measured on thicker crystals, and two hosts' ionisation energies missed by 3% on average. Before doubtful measurements were set aside those were 25 of 29, 10 of 15 and, for three hosts, 6%. No formation energy was checked against a measurement. In r²SCAN+rVV10, and mostly in Mo and W dichalcogenides, a cell about twice as large moved formation energies and levels by 0.02 eV on average (under 1% of the mean energy or gap), though a shallow carrier's can move by 0.2. In that functional VASP repeated 49 formation energies to 0.02 eV on average (0.7% of their mean size), and 99 levels to under 0.01 eV (0.3% of the gap). In 59 cases from across this kind, a search with three times the starts found an HSE06 state that was over 0.1 eV lower (4% of a typical gap) at 10 of 195 charges, by up to 0.85 eV, though at none in a Mo or W dichalcogenide.", "definitions": "A defect counts as named while its guests stay near their sites and no other atom leaves its own by most of a bond. Other defects of the same atoms, such as swaps, weren't searched in full. Charge transition levels are thermodynamic, between the lowest shapes and spins found at each charge, and include the weakly screened energy of charging a sheet in vacuum. Of the band gaps, only the screened hybrid's and G₀W₀'s have that energy too, so a level just beyond another method's edge (a negative depth) can be inside a free sheet's gap. The screened hybrid's depths can be a few tenths of an eV too large, as its gap is mostly wider than G₀W₀'s and lacks spin–orbit coupling. A substrate or a dielectric would narrow the gap, and make donors and acceptors shallower. A carrier spreads over the cell if its mean weight on the outer half of the atoms is over 60% of that on all. A charge that is only such a carrier isn't counted, and a method that doesn't hold a charge has no value for its levels. A defect that is positive at mid-gap acts as a donor, and one that is negative as an acceptor, while a neutral one may still be a deep trap. There two charges are given where a level lies within 0.1 eV, and a neutral defect's spread carrier counts as given up. The screening length is 2π times the in-plane polarisability. One-electron levels are Kohn–Sham eigenvalues above that method's valence band, aligned by the far atoms with no charge correction. They're among the ten bands on either side of the last filled one, less those that spread over the cell. Without spin or spin–orbit coupling each holds two electrons. HSE06's solid reservoirs have r²SCAN+rVV10's cells, which are scaled to its own minimum unless they hold layers, chains or molecules. In a limit that is rich in one of the host's elements, the monolayer sets the other's, and no further compound is considered. A method in which the monolayer is unstable against its elements has no such limits. Heights count from the bent sheet, and nearest atoms are in Å from the defect's middle, with z along the normal. Moments are Hirshfeld's. A small v is a vacancy.", "notes": ["The bottom of this sheet's conduction band is a weakly bound state near the vacuum level, so depths from it are less sure.", "Au_B(+1) bends or strains the whole cell, so its energy depends on the cell's size.", "Au_B(-1) bends or strains the whole cell, so its energy depends on the cell's size.", "Au_B(-2) bends or strains the whole cell, so its energy depends on the cell's size.", "At the charge +2, HSE06 didn't hold a further hole at the defect."], "host_values": {"lattice_constants_Å": {"HSE06": [2.495], "r²SCAN+rVV10": [2.499], "rev-vdW-DF2": [2.509]}, "bonds_in_HSE06_Å": {"B–N": [1.44]}, "band_gap_eV": {"HSE06": 5.67, "screened hybrid": 7.72, "r²SCAN+rVV10": 5.21, "rev-vdW-DF2": 4.36, "r²SCAN+rVV10 with spin–orbit coupling": 5.21, "G₀W₀ from r²SCAN, on HSE06's structure": 7.34}, "valence_band_from_the_vacuum_eV": {"HSE06": -6.57, "screened hybrid": -7.85, "r²SCAN+rVV10": -6.04, "rev-vdW-DF2": -5.97, "r²SCAN+rVV10 with spin–orbit coupling": -6.04}, "static_screening_length_in_r²SCAN+rVV10_Å": 8.6, "formation_energy_eV_per_formula_unit": {"HSE06": -2.67, "r²SCAN+rVV10": -2.69, "rev-vdW-DF2": -2.55}}, "formation_energy_when_neutral_eV": {"caution": "Some of these results are doubtful; see the notes after them.", "from fcc Au and α-B": {"HSE06": 9.97, "r²SCAN+rVV10": 9.9, "rev-vdW-DF2": 9.51}, "on the two limits": "They are lower bounds, since a guest's own compounds with the host's elements may form first, which can raise them by several eV.", "B-rich, with Au from fcc Au": {"HSE06": 9.97, "r²SCAN+rVV10": 9.9, "rev-vdW-DF2": 9.51}, "N-rich, with Au from fcc Au": {"HSE06": 7.3, "r²SCAN+rVV10": 7.21, "rev-vdW-DF2": 6.96}, "notes_on_the_results": {"caution": ["The defect bends or strains the whole cell, so its energies depend on the cell's size, and a substrate would change them."]}}, "charge_with_the_Fermi_level_at_mid_gap": {"HSE06": "0", "screened hybrid": "0", "r²SCAN+rVV10": "0", "rev-vdW-DF2": "0"}, "charges_stable_within_the_gap": {"HSE06": [0, -1], "screened hybrid": [1, 0, -1, -2]}, "charge_transition_levels": [{"transition": "(+1/0)", "from_the_vacuum_eV": {"HSE06": -6.83, "screened hybrid": -7.0, "r²SCAN+rVV10": -6.52, "rev-vdW-DF2": -6.45, "r²SCAN+rVV10 with spin–orbit coupling": -6.47}, "above_the_valence_band_eV": {"HSE06": -0.26, "screened hybrid": 0.84, "r²SCAN+rVV10": -0.48, "rev-vdW-DF2": -0.48, "r²SCAN+rVV10 with spin–orbit coupling": -0.43}, "below_the_conduction_band_eV": {"HSE06": 5.93, "screened hybrid": 6.88, "r²SCAN+rVV10": 5.69, "rev-vdW-DF2": 4.84, "r²SCAN+rVV10 with spin–orbit coupling": 5.63}}, {"transition": "(0/-1)", "from_the_vacuum_eV": {"HSE06": -3.14, "screened hybrid": -3.16, "r²SCAN+rVV10": -3.03, "rev-vdW-DF2": -3.31, "r²SCAN+rVV10 with spin–orbit coupling": -3.04}, "above_the_valence_band_eV": {"HSE06": 3.43, "screened hybrid": 4.69, "r²SCAN+rVV10": 3.01, "rev-vdW-DF2": 2.66, "r²SCAN+rVV10 with spin–orbit coupling": 3.01}, "below_the_conduction_band_eV": {"HSE06": 2.24, "screened hybrid": 3.03, "r²SCAN+rVV10": 2.2, "rev-vdW-DF2": 1.7, "r²SCAN+rVV10 with spin–orbit coupling": 2.2}}, {"transition": "(-1/-2)", "from_the_vacuum_eV": {"HSE06": -0.38, "screened hybrid": -0.38, "r²SCAN+rVV10": -0.35, "rev-vdW-DF2": -0.67, "r²SCAN+rVV10 with spin–orbit coupling": -0.28}, "above_the_valence_band_eV": {"HSE06": 6.19, "screened hybrid": 7.46, "r²SCAN+rVV10": 5.69, "rev-vdW-DF2": 5.31, "r²SCAN+rVV10 with spin–orbit coupling": 5.76}, "below_the_conduction_band_eV": {"HSE06": -0.52, "screened hybrid": 0.26, "r²SCAN+rVV10": -0.49, "rev-vdW-DF2": -0.94, "r²SCAN+rVV10 with spin–orbit coupling": -0.55}}], "agreement_of_the_methods": "HSE06, r²SCAN+rVV10 and rev-vdW-DF2 agree on the sign of the formation energy from the elements, and span 0.46 eV, or 5% of the largest. HSE06, screened hybrid, r²SCAN+rVV10 and rev-vdW-DF2 agree on its charge at mid-gap. From the vacuum, the 4 functionals' (+1/0) levels span 0.55 eV, or 10% of HSE06's gap. From the vacuum, the 4 functionals' (0/-1) levels span 0.28 eV, or 5% of HSE06's gap. From the vacuum, the 4 functionals' (-1/-2) levels span 0.32 eV, or 6% of HSE06's gap.", "states": [{"charge": 1, "method": "HSE06", "net_spin_μB": 1, "structure": "One Au lies 1.26 Å along the normal from a site of B, with 3 N at 1.93 and 2.00 (×2) Å. The sheet bends by 1.0 Å across the cell.", "largest_moments_μB": ["N 0.33", "N 0.33", "Au 0.28", "N -0.14"], "Bader_charges_e": ["Au +0.90"], "one_electron_levels_in_the_gap_eV": {"HSE06": ["0.60: up, empty, 56% on N, 36% on Au, 9% on B", "2.88: up, empty, 67% on Au, 25% on N, 8% on B", "5.53: up, empty, 74% on B, 25% on N", "5.64 (×2): up, empty, 70% on B, 29% on N", "0.77: down, empty, 57% on N, 34% on Au, 9% on B", "1.28: down, empty, 59% on N, 30% on Au, 11% on B", "3.14: down, empty, 67% on Au, 25% on N, 8% on B", "5.53: down, empty, 75% on B, 24% on N", "5.64: down, empty, 70% on B, 28% on N"], "r²SCAN+rVV10 with spin–orbit coupling": ["0.47: empty", "0.86: empty", "2.25: empty", "2.71: empty", "4.99 (×2): empty", "5.10 (×3): empty", "5.13: empty"]}, "charge_correction_eV": 0.93, "nearest_atoms": ["Au 0.01 0.01 -2.09", "N 0.00 1.66 -1.09", "N -1.54 -0.86 -1.16", "N 1.54 -0.86 -1.13", "B 1.30 2.19 -0.70", "B -1.31 2.19 -0.72", "B 1.29 -2.22 -0.70", "B -1.30 -2.22 -0.72", "B 2.60 -0.02 -0.67", "B -2.61 -0.02 -0.71", "N 0.00 -2.87 -0.65", "N 2.52 1.43 -0.61", "N -2.53 1.43 -0.64"]}, {"charge": 0, "method": "HSE06", "net_spin_μB": 2, "structure": "One Au lies 1.35 Å along the normal from a site of B, with 3 N at 2.02 Å. The sheet bends by 1.0 Å across the cell.", "largest_moments_μB": ["Au 0.79", "N 0.31", "N 0.31", "N 0.31"], "Bader_charges_e": ["Au +0.77"], "one_electron_levels_in_the_gap_eV": {"HSE06": ["0.34 (×2): up, filled, 56% on N, 35% on Au, 9% on B", "3.64: up, empty, 69% on Au, 23% on N, 8% on B", "0.04: down, filled, 78% on N, 12% on Au, 10% on B", "2.80 (×2): down, empty, 52% on N, 39% on Au, 9% on B", "4.21: down, empty, 68% on Au, 23% on N, 9% on B"], "r²SCAN+rVV10 with spin–orbit coupling": ["0.49: filled", "0.65: filled", "1.83: empty", "2.09: empty", "2.71: empty", "3.45: empty"]}, "nearest_atoms": ["Au 0.00 0.00 2.28", "N 0.00 1.72 1.22", "N 1.49 -0.86 1.21", "N -1.49 -0.86 1.22", "B 1.29 -2.21 0.81", "B 2.56 -0.01 0.81", "B 1.27 2.23 0.81", "B -2.56 -0.01 0.82", "B -1.29 -2.21 0.81", "B -1.27 2.23 0.81", "N 2.50 1.45 0.75", "N -2.51 1.45 0.75", "N 0.00 -2.89 0.75"], "next_states_found": [{"higher_by_eV": {"HSE06": 0.29}, "net_spin_μB": 0, "structure": "One Au lies 1.35 Å along the normal from a site of B, with 3 N at 2.00 (×2) and 2.06 Å. The sheet bends by 1.0 Å across the cell. Its moments are opposed (a broken-symmetry state), so this isn't a true gap between multiplets."}]}, {"charge": -1, "method": "HSE06", "net_spin_μB": 1, "structure": "One Au lies 1.43 Å along the normal from a site of B, with 3 N at 2.05 (×2) and 2.11 Å. The sheet bends by 1.1 Å across the cell.", "largest_moments_μB": ["Au 0.50", "N 0.22", "N 0.22"], "Bader_charges_e": ["Au +0.58"], "one_electron_levels_in_the_gap_eV": {"HSE06": ["0.62: up, filled, 73% on N, 14% on B, 12% on Au", "0.65: up, filled, 72% on N, 15% on B, 13% on Au", "0.95: up, filled, 67% on N, 21% on Au, 11% on B", "1.97: up, filled, 51% on N, 40% on Au, 8% on B", "2.44: up, filled, 50% on N, 41% on Au, 9% on B", "4.96: up, empty, 66% on Au, 23% on N, 10% on B", "0.04: down, filled, 82% on N, 15% on B", "0.71: down, filled, 69% on N, 16% on B, 15% on Au", "0.82: down, filled, 70% on N, 16% on B, 14% on Au", "1.13: down, filled, 68% on N, 21% on Au, 12% on B", "2.66: down, filled, 51% on N, 40% on Au, 9% on B", "4.26: down, empty, 48% on Au, 44% on N, 8% on B", "5.20: down, empty, 63% on Au, 24% on N, 13% on B"], "r²SCAN+rVV10 with spin–orbit coupling": ["0.62: filled", "0.70: filled", "0.81: filled", "0.94: filled", "1.03: filled", "1.16: filled", "2.02: filled", "2.50: filled", "2.60: filled", "3.38: empty", "4.01: empty", "4.38: empty"]}, "charge_correction_eV": 0.91, "nearest_atoms": ["Au -0.02 0.01 2.42", "N -0.02 1.69 1.24", "N -1.46 -0.83 1.22", "N 1.61 -0.93 1.45", "B -1.26 -2.18 0.87", "B 1.26 2.18 0.88", "B -2.54 -0.02 0.82", "B -1.25 2.21 0.83", "B 1.37 -2.21 0.92", "B 2.59 -0.08 0.93"], "next_states_found": [{"higher_by_eV": {"HSE06": 0.69}, "net_spin_μB": 3, "structure": "One Au lies 1.59 Å along the normal from a site of B, with 3 N at 2.13 Å. The sheet bends by 0.8 Å across the cell."}]}, {"charge": -2, "method": "HSE06", "net_spin_μB": 0, "structure": "One Au lies 1.67 Å along the normal and 0.10 Å sideways from a site of B, with 2 N at 2.11 Å. From it, that site's other neighbours are 1 N at 2.50 Å. The sheet bends by 1.0 Å across the cell.", "Bader_charges_e": ["Au +0.28"], "one_electron_levels_in_the_gap_eV": {"HSE06": ["0.43: filled, 64% on N, 18% on Au, 18% on B", "0.50: filled, 69% on N, 18% on Au, 13% on B", "0.70: filled, 61% on N, 27% on Au, 12% on B", "0.84: filled, 48% on Au, 43% on N, 8% on B", "1.16: filled, 72% on Au, 21% on N, 7% on B", "1.82: filled, 45% on Au, 42% on N, 13% on B", "2.07: filled, 54% on N, 29% on Au, 17% on B", "2.27: filled, 60% on N, 27% on Au, 13% on B", "3.60: filled, 56% on N, 32% on Au, 12% on B", "3.90: filled, 50% on Au, 42% on N, 8% on B"], "r²SCAN+rVV10 with spin–orbit coupling": ["0.39 (×2): filled", "0.51 (×2): filled", "0.58 (×2): filled", "0.86: filled", "0.89: filled", "1.29 (×2): filled", "1.74: filled", "1.78: filled", "2.11: filled", "2.16: filled", "2.28 (×2): filled", "3.40 (×2): filled", "3.58: filled", "3.67: filled", "4.85: empty", "4.91: empty"]}, "charge_correction_eV": 3.71, "nearest_atoms": ["Au 0.04 -0.02 2.41", "N 1.22 -0.70 0.31", "N 0.05 1.82 1.37", "N -1.55 -0.95 1.37", "B 1.19 -2.08 0.40", "B 2.39 0.01 0.40", "B 1.21 2.27 0.74", "B -1.36 -2.18 0.74", "B -1.22 2.24 0.95", "B -2.55 -0.06 0.95", "N 2.45 1.50 0.51", "N -0.07 -2.87 0.51", "N -2.50 1.45 0.92"], "next_states_found": [{"higher_by_eV": {"HSE06": 0.02}, "net_spin_μB": 0, "structure": "One Au lies 1.69 Å along the normal from a site of B, with 3 N at 2.19 (×2) and 2.22 Å. The sheet bends by 1.2 Å across the cell."}, {"higher_by_eV": {"HSE06": 0.44}, "net_spin_μB": 2, "structure": "One Au lies 1.81 Å along the normal and 0.12 Å sideways from a site of B, with 2 N at 2.11 Å. From it, that site's other neighbours are 1 N at 2.73 Å. The sheet bends by 0.7 Å across the cell."}]}], "lowest_neutral_shapes_of_the_search": [{"method": "r²SCAN+rVV10, roughly, in the small cell", "above_the_lowest_eV": 0.0, "net_spin_μB": 2, "structure": "One Au lies 1.37 Å along the normal from a site of B, with 3 N at 2.03 Å. The sheet bends by 0.6 Å across the cell."}, {"method": "r²SCAN+rVV10, roughly, in the small cell", "above_the_lowest_eV": 0.63, "net_spin_μB": 0, "structure": "One N lies 0.91 Å along the normal and 0.54 Å sideways from a site of N, with 2 B at 1.43 Å and 1 Au at 2.03 Å. One Au lies 1.22 Å along the normal from a site of B, with 3 N at 1.95 (×2) and 2.03 Å. Those two sites are 1.44 Å apart. The sheet bends by 0.6 Å across the cell."}, {"method": "r²SCAN+rVV10, roughly, in the small cell", "above_the_lowest_eV": 0.73, "net_spin_μB": 0, "structure": "One Au lies 0.37 Å sideways from a site of B, with 4 N at 1.92, 1.95 (×2) and 2.38 Å and 2 B at 2.33 Å. The sheet bends by 1.0 Å across the cell."}], "run_times": ["r²SCAN+rVV10 single point in our DFT code (50 atoms): 9 s on 4 vCPUs (AMD EPYC).", "r²SCAN+rVV10 rough relaxations of the search, up to eight in turn, in our DFT code, 23 runs (50 atoms): 37 to 1,700 s each on 4 vCPUs (AMD EPYC 9755).", "relaxations with a learned potential, and not DFT (50 atoms): 3 s on one shared H100.", "r²SCAN+rVV10 single point in our DFT code, 6 runs (162 atoms): 28 to 240 s each on 16 vCPUs (AMD EPYC, AMD EPYC 9755, Intel Xeon Platinum 8488C).", "r²SCAN+rVV10 relaxation in our DFT code, 10 runs (162 atoms): 126 to 719 s each on 16 vCPUs (AMD EPYC 9755, Intel Xeon 6975P-C).", "HSE06 single point in our DFT code (162 atoms): 16 s on one H200.", "HSE06 relaxation in our DFT code, 10 runs (162 atoms): 17 to 40 s each on one H100.", "HSE06 search for a lower electronic state in our DFT code, 6 runs (162 atoms): 31 to 104 s each on one H100.", "r²SCAN+rVV10 search for a lower electronic state in our DFT code, 5 runs (162 atoms): 244 to 1,400 s each on 16 vCPUs (AMD EPYC 9755, Intel Xeon 6975P-C).", "screened hybrid single point in our DFT code (162 atoms): 33 s on one H200.", "screened hybrid single point with a search for a lower electronic state in our DFT code, 4 runs (162 atoms): 61 to 132 s each on one H100.", "rev-vdW-DF2 single point in our DFT code (162 atoms): 27 s on 16 vCPUs (AMD EPYC).", "rev-vdW-DF2 relaxation with a search for a lower electronic state in our DFT code, 4 runs (162 atoms): 254 to 983 s each on 16 vCPUs (AMD EPYC 9755, Intel Xeon 6975P-C).", "r²SCAN+rVV10 spin–orbit single point in our DFT code (162 atoms): 14 s on one H200.", "r²SCAN+rVV10 spin–orbit single point with a search for a lower electronic state in our DFT code, 4 runs (162 atoms): 25 to 43 s each on one H100."]}